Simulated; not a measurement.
{"formula": "GeV2Br6", "space_group": "C2/m", "property": "magnetic ground state among collinear orders", "method": {"name": "r²SCAN+U+rVV10 (U = 1 eV on V)", "program": "dft", "known_error": "On oxides and halides with a U in our tests, it told rightly whether a magnet has a net moment or is an antiferromagnet in 158 of 184, missed measured ordered moments by 0.3 μB on average, and gave an order to 10 of 11 that really have none. Its competing phases and elements may have used any of our builds. Put on one zero, their energies agreed within 0.13 meV per atom in nine of ten, but about one magnetic run in fifty ended in another state."}, "notes": ["The moments are spins alone, and a site's is that within a sphere whose radius is about 0.4 of its atom's shortest bond.", "In our tests on five chlorides and bromides, the gap in r²SCAN with a U was up to 1.5 eV too narrow."], "caution": "Some of these results are doubtful; see the notes after them.", "structure": {"cell": {"a": 14.266, "b": 3.829, "c": 9.15, "beta": 104.4}, "sites": [["Ge", "2a", 0, 0, 0], ["V", "4i", 0.3311, 0, 0.6629], ["Br", "4i", 0.0362, 0, 0.3147], ["Br", "4i", 0.3018, 0, 0.3653], ["Br", "4i", 0.3542, 0, 0.9605]], "relaxed_in": "r²SCAN+U+rVV10 (U = 1 eV on V)", "starting_structure": "a calculated one from the Alexandria database"}, "values": {"magnetic_order": "antiferromagnetic", "kind_of_order_is_decided_in_this_method": true, "net_moment_μB_per_formula_unit": 0.0, "site_moments_μB": {"V": [2.58, -2.58]}, "list_of_orders": [{"order": "the ground state's order (spins opposed in half of the V–V pairs at 3.84 Å, all at 3.86 Å, all at 6.23 Å and all at 6.79 Å)", "energy_meV_per_magnetic_atom": -4.3}, {"order": "spins opposed in half of the V–V pairs at 3.84 Å, all at 3.86 Å, none at 6.23 Å and all at 6.79 Å", "energy_meV_per_magnetic_atom": -4.2}, {"order": "spins opposed in half of the V–V pairs at 3.84 Å, all at 3.86 Å, all at 6.23 Å and none at 6.79 Å", "energy_meV_per_magnetic_atom": -3.9}, {"order": "spins opposed in half of the V–V pairs at 3.84 Å, all at 3.86 Å, none at 6.23 Å and none at 6.79 Å", "energy_meV_per_magnetic_atom": -3.8}, {"order": "spins opposed in all of the V–V pairs at 3.84 Å, none at 3.86 Å, all at 6.23 Å and none at 6.79 Å", "energy_meV_per_magnetic_atom": -3.2}, {"order": "parallel spins", "energy_meV_per_magnetic_atom": 0}]}, "ground_state": {"method": "r²SCAN+U+rVV10", "program": "dft", "energy_above_hull_meV_per_atom": 13}, "notes_on_the_results": {"notes": ["By their coarse meshes of k-points, the list's energies can be several meV off.", "Spins are opposed in half of the V–V pairs at 3.80 Å and in all at 3.83 Å. The spins form (110) layers 1.2 to 2.4 Å apart, two up and two down.", "This is the lowest state found from 18 collinear starts. The list's distances and energies, per V, are from rougher runs with fewer k-points, on the structure relaxed from parallel spins. With the two compared states relaxed and with the full k-points, this state lies 7.3 meV per V below parallel spins. The list leaves out further states, from −3.0 up.", "In its magnetic order, a distortion strains the crystal by up to 0.3% and shifts atoms by up to 0.02 Å, which is averaged out in the structure that is given."]}}